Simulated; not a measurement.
{"formula": "Co2MnO6", "space_group": "C2/m", "property": "orbital make-up of the electronic states", "method": {"name": "r²SCAN+U+rVV10 (U = 2.3 eV on Co and 1.7 eV on Mn), with Löwdin's projections of the states", "program": "our DFT code", "known_error": "In our tests on eleven compounds of Cr to Ni, VASP's U, which acts on other orbitals than our DFT code's, gave the d states 1 to 9 points more of the valence edge, in one made the lowest empty state another band's, and moved the d states' centre up by up to 0.4 eV and the anion's p down by up to 0.6 in the five where those were compared, while another choice of orbitals often changes a share by 10 to 60% of itself."}, "notes": ["Our DFT code projects the states on free atoms' orbitals, made orthogonal by Löwdin's method, and our own script averages over energy, so counts and shares are approximate.", "A shell's centre is the mean energy of the middle 80% of its filled states, over all its element's atoms, and its marks are the means around their 10% and 90% points. Its count includes its share of the bonds, so a formally empty shell has one too.", "What a shell has below the lowest energy that is counted, as in the 2s bands of N, O and F, is left out, so its count can be short.", "Energies are from the valence-band top, and states are counted down to −12 eV. A shell may have gaps between its marks, so its centre is a mean and needn't be a level. Weight in a distant band can pull a mark far out, and the centre too.", "The U lowers the filled states of the shell that it acts on and raises the empty ones, so these figures depend on its size.", "The shares of the highest filled and the lowest empty state are means over any states that are degenerate with them. Those within 0.3 eV can differ, since a flatter band nearby can outweigh that state.", "The rest of the states lies in shells that aren't named, such as most elements' outer s, or in no orbital, as between the atoms. Most metals' empty p shells aren't projected on, so their neighbours' counts and shares take in part of that weight.", "The remaining notes are on the crystal's structure and ground state.", "In our tests on oxides, the gap in r²SCAN with a U missed measured ones by 0.5 eV on average, and was about as often too wide as too narrow.", "r²SCAN+U+rVV10 can choose the wrong magnetic order, or give one to a crystal that really has none."], "caution": "The crystal's structure or ground state is in some doubt; see the notes after the results.", "values": {"filled_shells": {"Co 3d": {"electrons_per_atom": 6.9, "centre_eV": -3.56, "lower_mark_eV": -5.9, "upper_mark_eV": -1.0}, "Mn 3d": {"electrons_per_atom": 4.8, "centre_eV": -3.78, "lower_mark_eV": -6.1, "upper_mark_eV": -1.3}, "O 2p": {"electrons_per_atom": 4.8, "centre_eV": -2.96, "lower_mark_eV": -5.7, "upper_mark_eV": -0.6}}, "shares_within_0.3_eV_of_the_valence_band_top_percent": {"O 2p": 86, "Co 3d": 10, "Mn 3d": 3, "the rest": 1}, "shares_within_0.3_eV_of_the_conduction_band_bottom_percent": {"Co 3d": 77, "O 2p": 17, "Mn 3d": 3, "the rest": 2}, "shares_of_the_highest_filled_state_percent": {"O 2p": 94, "Co 3d": 4, "Mn 3d": 1, "the rest": 1}, "shares_of_the_lowest_empty_state_percent": {"Co 3d": 78, "O 2p": 19, "the rest": 3}, "other_spins_edge_below_the_valence_band_top_eV": 0.09, "other_spins_edge_above_the_conduction_band_bottom_eV": 0.13, "top_and_bottom_have_opposite_spins": false}, "structure": {"cell": {"a": 11.921, "b": 2.833, "c": 5.474, "beta": 100.57}, "sites": [["Co", "4i", 0.3328, 0, 0.6643], ["Mn", "2a", 0, 0, 0], ["O", "4i", 0.1606, 0, 0.1089], ["O", "4i", 0.1751, 0, 0.5619], ["O", "4i", 0.4917, 0, 0.7675]], "relaxed_in": "r²SCAN+U+rVV10 (U = 2.3 eV on Co and 1.7 eV on Mn)", "starting_structure": "a calculated one from the Alexandria database"}, "ground_state": {"method": "r²SCAN+U+rVV10", "program": "our DFT code", "energy_above_hull_meV_per_atom": 163, "magnetic_order": "ferrimagnetic", "kind_of_order_is_decided_in_this_method": null}, "notes_on_the_results": {"notes": ["The remaining notes are on the crystal's structure and ground state.", "In its magnetic order, a distortion strains the crystal by up to 0.3%, which is averaged out in the structure that is given.", "The electrons with a U may settle in several states, and this is the lowest that a search found in this cell.", "An antiferromagnet with a longer period may be lower."]}, "run_times": {"this_property": ["Our DFT code, r²SCAN+U+rVV10 single point with density of states (18 atoms, 5×5×5 k-mesh, 1,320-point k-mesh for the density of states, spin-polarised): 9.3 min on 16 vCPUs (Intel Xeon)."]}}